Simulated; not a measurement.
{"formula": "BaYCuFeO5", "space_group": "P4mm", "property": "piezoelectric response", "method": {"name": "PBEsol+U (U = 7 eV on Cu and 3.5 eV on Fe), from the Berry phases and stresses of strained cells, the Born charges and the vibrations at Γ, at 0 K, in its magnetic order", "program": "dft", "known_error": "In our tests of r²SCAN on three crystals like wurtzite, d₃₃ was 2 to 20% from the measured one, and a soft crystal's coefficients, or those whose electrons' and atoms' parts largely cancel, can be much further off; none of those tests was in PBEsol+U."}, "notes": ["The coefficients are the independent ones of one domain, in Voigt's notation, with x along a and y in the plane of a and b. e is for a held strain, and d for a free crystal.", "The remaining notes are on the crystal's structure and ground state.", "r²SCAN+U can choose the wrong magnetic order, or give one to a crystal that really has none."], "caution": "The crystal's structure or ground state is in some doubt; see the notes after the results.", "structure": {"cell": {"a": 3.859, "c": 7.781}, "sites": [["Ba", "1a", 0, 0, 0], ["Y", "1a", 0, 0, 0.4673], ["Cu", "1b", 0.5, 0.5, 0.2576], ["Fe", "1b", 0.5, 0.5, 0.711], ["O", "1b", 0.5, 0.5, 0.9489], ["O", "2c", 0.5, 0, 0.2803], ["O", "2c", 0.5, 0, 0.6439]], "relaxed_in": "r²SCAN+U (U = 2.5 eV on Fe)", "starting_structure": "a calculated one from the Materials Project"}, "values": {"largest_longitudinal_e_C_per_m2": 2.09, "largest_longitudinal_d_pC_per_N": 18.0, "largest_shear_d_pC_per_N": 14.4, "size_of_hydrostatic_d_pC_per_N": 13.6, "largest_longitudinal_g_mV_m_per_N": 79.3, "largest_thickness_coupling_k2_percent": 14.6, "largest_shear_thickness_coupling_k2_percent": 7.5, "largest_clamped_film_e31f_C_per_m2": 0.79, "largest_harvesting_figure_GPa": 2.8, "e_C_per_m2": {"e15": 0.41, "e31": 0.3, "e33": 2.09}, "d_pC_per_N": {"d15": 8.2, "d31": -2.2, "d33": 18.0}, "elastic_constants_GPa": {"C11": 266, "C12": 159, "C13": 69.7, "C33": 133, "C44": 49.8, "C66": 120}}, "ground_state": {"method": "r²SCAN+U", "program": "dft", "energy_above_hull_meV_per_atom": 0, "magnetic_order": "antiferromagnetic"}, "notes_on_the_results": {"notes": ["Perturbation theory here doesn't take r²SCAN+U with spin, so the crystal was relaxed again in PBEsol+U, with a U of 7 eV on Cu and 3.5 eV on Fe. These results are for that crystal, and the structure that is given is the one from which it began. The new cell is 1.6% smaller, and its gap on the k-mesh is 0.85 eV. Part of any difference from a crystal whose values are in another functional is then the functional's.", "The longitudinal e is largest in size along c, at +2.09 C/m². Of that, −0.22 comes from the electrons with the atoms held, and +2.31 from the atoms' shifts, to which the vibration at 110 cm⁻¹ (63% Ba, 17% O and 14% Cu, by kinetic energy) gives +1.32.", "A plate's most nearly longitudinal thickness vibration has a coupling k² of up to 14.6%, with the plate's normal along c. Along it, the static permittivity with the cell held is 21.6, and the stiffness against stretching is 133 GPa. A shear thickness vibration's k² is up to 7.5%, with the normal along (x, y, z) = (0.44, 0.44, 0.78).", "In a film that its substrate holds in the plane, the transverse coefficient e₃₁,f, which is the charge on its faces for a stretch in the plane, is up to 0.79 C/m² in size, with the film's normal along c. The harvesting figure e₃₁,f²/ε is up to 2.8 GPa, with the normal along c, where the film's relative permittivity is 25.3.", "In size, the largest longitudinal d is 18.0 pC/N, along c. The largest voltage coefficient g of a plate with electrodes on its faces, which is d over the free crystal's permittivity, both along its normal, is 79.3 mV m/N, along c. The largest shear coefficient of any cut is 14.4 pC/N in size, with the field along any direction 42° from c, and the shear in a plane that contains the field. The hydrostatic coefficient, which is the polarisation that an equal pressure on all sides gives, is 13.6 pC/N in size. For a field along the polar axis, in whichever sense gives the larger result, the least of the three principal strain coefficients is −2.2 pC/N.", "The remaining notes are on the crystal's structure and ground state.", "The crystal has moments on Cu, which has no U, and in our tests on such compounds the gap in r²SCAN+U was typically a third of HSE06's."]}, "run_times": {"this_property": ["PBEsol+U single point, 6 runs (18 atoms, spin-polarised): from 14 s (32 k-points, light settings) to 86 s (256 k-points) on 4 vCPUs (Intel Xeon), summing to 3.7 min.", "PBEsol+U search for the lowest filling of the orbitals, 2 runs (18 atoms, 16 k-points, spin-polarised, light settings): 12 to 26 s each on 4 vCPUs (Intel Xeon).", "PBEsol+U relaxation (18 atoms, 100 k-points, spin-polarised, 10 steps): 46 s on 16 vCPUs (AMD EPYC).", "PBEsol+U single point with band energies (18 atoms, 200 k-points, bands at 62 k-points, spin-polarised): 18 s on 16 vCPUs (AMD EPYC).", "PBEsol+U single point with band energies (18 atoms, 200 k-points, bands at 17 k-points, spin-polarised): 62 s on 4 vCPUs (Intel Xeon).", "PBEsol+U DFPT Γ-point phonons, permittivity and Born charges with their ground state (18 atoms, 100 k-points, 240-point k-mesh for the field's response in a reduced basis, spin-polarised): 14 min on 16 vCPUs (AMD EPYC).", "PBEsol+U single point with Berry-phase polarisation, 5 runs (18 atoms, 6×6×6 k-mesh, spin-polarised): 46 s to 1.9 min each on 16 vCPUs, summing to 6.8 min.", "Together these used 6.2 vCPU-hours."]}}